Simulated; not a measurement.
{"formula": "CoSbS", "space_group": "Pbca", "property": "orbital make-up of the electronic states", "method": {"name": "r²SCAN, with Löwdin's projections of the states", "program": "our DFT code", "known_error": "In our tests on 61 crystals, our DFT code and VASP agreed within 0.05 eV on a centre and 1 point on a share nine times in ten, but another choice of orbitals often changes a share by 10 to 60% of itself, and typically moves a centre by 0.1 eV, or by 0.3 for an early metal's d and 0.7 for a metal's p."}, "notes": ["Our DFT code projects the states on free atoms' orbitals, made orthogonal by Löwdin's method, and our own script averages over energy, so counts and shares are approximate.", "A shell's centre is the mean energy of the middle 80% of its filled states, over all its element's atoms, and its marks are the means around their 10% and 90% points. Its count includes its share of the bonds, so a formally empty shell has one too.", "Energies are from the valence-band top, and states are counted down to −12 eV, or −17 for Sb 5s, Sb 5p and S 3p. A shell may have gaps between its marks, so its centre is a mean and needn't be a level. Weight in a distant band can pull a mark far out, and the centre too.", "The shares of the highest filled and the lowest empty state are means over any states that are degenerate with them. Those within 0.3 eV can differ, since a flatter band nearby can outweigh that state.", "The rest of the states lies in shells that aren't named, such as most elements' outer s, or in no orbital, as between the atoms. Most metals' empty p shells aren't projected on, so their neighbours' counts and shares take in part of that weight.", "These states are calculated without spin–orbit coupling, which would split Sb 5p."], "caution": "The crystal's structure or ground state is in some doubt; see the notes after the results.", "values": {"filled_shells": {"Co 3d": {"electrons_per_atom": 7.9, "centre_eV": -1.64, "lower_mark_eV": -3.9, "upper_mark_eV": -0.8}, "Sb 5s": {"electrons_per_atom": 1.7, "centre_eV": -9.37, "lower_mark_eV": -12.4, "upper_mark_eV": -4.2}, "Sb 5p": {"electrons_per_atom": 3.1, "centre_eV": -3.72, "lower_mark_eV": null, "upper_mark_eV": -1.0}, "S 3p": {"electrons_per_atom": 4.5, "centre_eV": -4.35, "lower_mark_eV": -6.9, "upper_mark_eV": -1.5}}, "shares_within_0.3_eV_of_the_valence_band_top_percent": {"Co 3d": 36, "Sb 5p": 30, "S 3p": 25, "Sb 5s": 1, "the rest": 7}, "shares_within_0.3_eV_of_the_conduction_band_bottom_percent": {"Co 3d": 64, "S 3p": 12, "Sb 5p": 11, "Sb 5s": 6, "the rest": 7}, "shares_of_the_highest_filled_state_percent": {"Sb 5p": 35, "S 3p": 31, "Co 3d": 25, "Sb 5s": 1, "the rest": 9}, "shares_of_the_lowest_empty_state_percent": {"Co 3d": 60, "Sb 5p": 24, "S 3p": 3, "Sb 5s": 2, "the rest": 11}}, "structure": {"cell": {"a": 5.845, "b": 5.924, "c": 11.669}, "sites": [["Co", "8c", 0.0152, 0.1801, 0.1401], ["Sb", "8c", 0.1297, 0.1916, 0.9305], ["S", "8c", 0.1254, 0.5563, 0.1859]], "relaxed_in": "r²SCAN", "starting_structure": "a calculated one from the Materials Project"}, "ground_state": {"method": "r²SCAN", "program": "our DFT code", "energy_above_hull_meV_per_atom": 50, "magnetic_order": "none"}, "notes_on_the_results": {"notes": ["Part of Sb 5p lies far down, among the s bands, which pull its lower mark down to −9.1 eV, so that isn't given as a value.", "The remaining notes are on the crystal's structure and ground state.", "The crystal lies 50 meV per atom above another structure of this formula, a measured one (COD 9004094) in space group Pbca too but with its atoms arranged differently.", "In r²SCAN, a gap as narrow as this crystal's is often half the real one, or less."]}, "run_times": {"this_property": ["Our DFT code, r²SCAN single point with density of states (24 atoms, 75 k-points, 500-point k-mesh for the density of states): 53 s on 16 vCPUs (AMD EPYC)."]}}